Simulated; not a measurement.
{"formula": "Zr8Co2IrCu", "space_group": "C222", "property": "surface energy and work function", "of": {"face": "(0 0 1)", "terminations": ["2 Zr, with Zr at 1.50 Å beneath it as cut", "Zr, with CoCu at 0.70 Å beneath it as cut"]}, "method": {"name": "r²SCAN on a slab", "program": "dft", "known_error": "In our r²SCAN tests on four faces of Fe and Ni, work functions were 0.25 to 1.0 eV too low, and Fe's mean surface energy matched measurement; other magnets' are untested."}, "notes": ["The slab was started in the crystal's magnetic order, and no other was tried at the face.", "The surface stress is rough: in our test on one face of a metal, it went from 0.8 to 1.9 N/m with the mesh and the thickness.", "The moments are sizes, for each element's outermost atoms, however deep those lie. Each is within a sphere whose radius is about 0.4 of its atom's shortest bond, so a change in that bond at the face changes the value by that alone.", "The cut breaks 35.4 Zr–Zr (3.07 to 3.54 Å), 7.9 Zr–Co (2.78 Å) and 7.9 Zr–Cu (2.77 Å) bonds per nm², for the two new faces together.", "The slab's two sides differ, so its energy and stress are their means, and any pair of numbers is in the order of the terminations.", "The slab is bare and stoichiometric. A learned potential (PET-OMat) chose its cut and starting positions, from which r²SCAN relaxed it, with its middle held. A reconstruction may have been missed, and no other thickness was tried.", "The values leave out spin–orbit coupling.", "The remaining notes are on the crystal's structure and ground state.", "r²SCAN puts the magnetic metals Cr, Fe and Co too low in energy beside many of their compounds, so one that has been made can seem unstable, most of all where that element is among its competing phases.", "r²SCAN can give a metal moments that are too large, or that the real one lacks, and can choose the wrong order."], "structure": {"cell": {"a": 5.512, "b": 9.23, "c": 9.031}, "sites": [["Zr", "4k", 0.25, 0.25, 0.5778], ["Zr", "4k", 0.25, 0.25, 0.9181], ["Zr", "8l", 0.2471, 0.0839, 0.2477], ["Co", "2a", 0, 0, 0], ["Co", "2c", 0.5, 0, 0.5], ["Ir", "2b", 0, 0.5, 0], ["Cu", "2d", 0, 0, 0.5]], "relaxed_in": "r²SCAN", "starting_structure": "a calculated one, made by putting other elements into a structure from the Materials Project or the Crystallography Open Database and relaxing it with the learned potential PET-OMat", "slab": {"atoms": 24, "thickness_A": 18.1, "surface_cell": {"a": 5.38, "b": 5.38, "gamma": 118.3}}}, "values": {"mean_surface_energy_J_per_m2": 1.8, "work_function_eV": [3.42, 3.6], "mean_tensile_surface_stress_averaged_over_directions_N_per_m": 0.8, "outer_atoms_move_out_from_slab_middle_A": [{"Zr": -0.23}, {"Zr": -0.14}], "moment_within_spheres_of_topmost_atoms_μB": [{"Co": 0.04}, {"Co": 1.38}], "their_moment_within_spheres_in_the_crystal_μB": [{"Co": 0.74}, {"Co": 1.19}]}, "ground_state": {"method": "r²SCAN", "program": "dft", "energy_above_hull_meV_per_atom": 48, "magnetic_order": "ferrimagnetic"}, "notes_on_the_results": {"notes": ["Another cut of this face gives 1.86 J/m², as the mean of its two sides."]}, "run_times": {"this_property": ["The learned potential PET-OMat, first guess at the structure, which DFT may not use (12 atoms): 7 s on 4 vCPUs (AMD EPYC).", "The learned potential PET-OMat, screening and relaxations of candidate slabs, 4 runs (at most 96 atoms): from 38 s (1 face) to 3.4 min (12 faces) on 16 vCPUs, summing to 5.8 min.", "r²SCAN relaxation in a fixed cell, 6 runs (spin-polarised, cell with vacuum): from 5.3 min (24 atoms, 49 k-points, 6 steps) to 55 min (72 atoms, 16 k-points, 9 steps) on 16 vCPUs (Intel Xeon), summing to 99 min.", "r²SCAN single point, 11 runs (spin-polarised): from 1.7 min (12 atoms, 968 k-points) to 28 min (72 atoms, 36 k-points, cell with vacuum) on 16 vCPUs, summing to 1.7 h.", "Together these used 55 vCPU-hours.", "These runs were for 6 cuts of its faces together."]}}